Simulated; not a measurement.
{"subject": "A step of wet etching: the Sc–O bond of Sc(OH)₂(H₂O)–OSc(OH)₂(H₂O), attacked in water by HF₂⁻, with 3 further water molecules", "context": "The cluster is a free molecule that stands for one site of Sc₂O₃, with no lattice to hold it. A metal starts with at most four neighbours here, fewer than it has in many solids, and so may react far more easily than its film. Its levels include its uptake of water, which is taken to be fast, so they aren't like for like with a nonmetal's. It can take up only the case's own few waters, which it shares with any second metal, so it may still have too few. The etchant is met in buffered and dilute HF. Clusters and etchants are crossed systematically, so this needn't be a workable etch, and one step's rate isn't a film's etch rate.", "cluster_smiles": "[OH][Sc]([OH])(<-[OH2])[O:2][Sc:1]([OH])([OH])<-[OH2]", "etchant_smiles": "[F-:3].F", "numbered_atoms": "1 is the centre, 2 leaves it, and 3 or an atom like it attacks. Protons on N, O, S and halogens are free to move, so the names are of the starting forms.", "total_charge": -1, "method": {"search": "A learned potential (OrbMol-v2), with a correction for the solvent that we fitted to DFT, searched at random for the complexes, intermediates and saddles, with protons passing directly or by way of the other molecules. It kept only paths on which the named etchant breaks the named bond, though a water may bind the centre too, and which leave the cluster's other bonds whole. So an attack by another of the molecules, on another bond or on a capping group may be faster. It also left out structures with a further bridge to a metal, which can be much lower. Most of that search ran on a quicker network that we taught to copy the potential, which then refined the lowest. A second search tried more of the waters on each metal, and other ways of sharing them and their protons, at the minima and saddles of the likelier paths, and a third did so again at those that then seemed to decide the barrier. DFT converged those that seemed clearly lower, and ωB97M-V chose among them. B3LYP-D4 binds each of a metal's ligands about 10 kJ/mol more weakly than ωB97M-V. That, and its liking for H₃O⁺, were then allowed for in choosing those forms, the paths and the side wells. All structures are closed shells, so no path by way of radicals, or of the solid's own electrons and holes, was searched.", "structures_and_vibrations": "B3LYP-D4 in PySCF, in a C-PCM continuum of water with SMD's radii (but at least 2 Å for metals), then converged the lowest candidates, followed each saddle downhill to both its ends by relaxations in short steps, and gave the vibrations, by differences of its forces. Its basis is def2-SVP on H to F, and def2-TZVP on heavier atoms without the main groups' f functions, with diffuse functions on N, chalcogens and halogens. Every structure, vibration and energy here is from DFT or beyond. ", "energies": "Final energies are single points by PySCF, in the def2-TZVPD basis with density fitting, in SMD's continuum of water at 25 °C, with SMD18's radii for Br and I and at least 2 Å for each metal. Elements past Kr have def2's scalar-relativistic core potentials, and there is no other relativity, no spin–orbit coupling and no counterpoise correction. The second continuum is C-PCM, with 1.2 times the van der Waals radii (1.32 Å for H, and at least 2.4 Å for metals) and no surface tensions. The values in a vacuum are on the same structures. There most ions with two or more negative charges don't bind their last electrons, which only the basis holds in. CCSD(T) is a composite estimate of its basis limit in a vacuum, with ωB97M-V's solvation energy added: Hartree–Fock in quadruple zeta, MP2's correlation extrapolated from triple and quadruple zeta (both by PySCF), and Psi4's DLPNO-CCSD(T) less its local MP2 in triple zeta, with its normal cut-offs, but for a tight one on pairs and looser ones on triples. The bases are jun-cc-pV(n+d)Z for H, B to F and Al to Cl, cc-pwCVnZ for the d block, and aug-cc-pwCVnZ less its highest diffuse shell for the heavier p block, with core potentials from Cu on. The d block's outer cores and the heavier p block's d shells are correlated, and other cores are frozen. On 14 small reactions of ours, the local approximation was 0.014 eV (0.6% of their mean size) from canonical CCSD(T) on average, and at most 0.04 eV (3%), and bound every complex a little too weakly.", "charges_and_bond_orders": "Charges, Wiberg's bond orders (both in intrinsic atomic orbitals) and frontier levels are ωB97M-V's in SMD. Atoms are numbered by their lines in that point's own structure, and angles are in degrees.", "free_energies": "A free energy adds to each method's energy the zero-point and thermal terms of a rigid rotor and harmonic oscillator, with Grimme's free-rotor entropy for soft modes, at 1 mol/L. Each state is the lowest arrangement that was found for it, with no symmetry number or entropy of conformers, so values are for one bond. Changes of conformer and of hydrogen bonds, the moves of protons away from an intermediate's centre or within the reactants' and products' complexes, and a metal's uptake of water are all taken to be fast.", "barriers_and_rates": "The barrier is the largest rise in free energy along the path, from the separate reactants, their complex, or any intermediate that is reached before that rise's top. B3LYP-D4, with estimated thermal terms, judges which minima off the path are so reached. But where such a minimum seemed deep enough to raise the barrier, and its way in lay within about 30 kJ/mol of that top, ωB97M-V at 25 °C settles it for all methods. Every method's barrier is along the path that is lowest by ωB97M-V, which needn't be its own lowest. Rates are Eyring's, with no tunnelling or recrossing. The continuum is that of pure water at 25 °C at every temperature, which is a rough stand-in for a hot or concentrated bath, and its own entropy is counted in the energy. Bringing molecules together costs a gas's entropy here, so a barrier from the separate reactants probably grows too fast with temperature, by roughly 15 kJ/mol in 100 K, and these rates give no reliable activation energy."}, "known_errors": "These calculations missed their check against measurements, in every method. On 31 measured rates of molecules in water, ωB97M-V's barriers are 13 kJ/mol (17%) off on average, which is over a hundredfold in rate. It orders 49 of 53 clearly different pairs of molecules' rates rightly, but its differences are about as far off as the measured ones are large. Against 19 etch rates of Si, Ge and their compounds, each taken as one site's barrier, it's 27 kJ/mol (30%) off, and orders only 16 of 21 clear pairs rightly, so it doesn't predict selectivities. Its 22 activation energies are 30 kJ/mol (51%) too low on average. No molecule tested an oxidation, fluoride's attack on Si, or any bond of Si or Ge but Si–O, and nothing tested HfO₂, ZrO₂, a low-k film or any III–V compound but AlN. For metals, ωB97M-V's barriers are 15 kJ/mol (29%) too low on average for eight exchanges on dissolved Al and Ga. Against nine etch rates of metals' oxides they are 44 (54%) too low, and order only 8 of 14 clear pairs rightly. In our own tests, three new searches in place of the one, with an earlier and less thorough way of following them up, moved 102 barriers by 4 kJ/mol (6%) on average, 13 of them by over 10, and by at most 26. Converging and vibrating the structures again in a triple-zeta basis on every atom moved 21 smaller cases' barriers by 1.2 kJ/mol (1.4%) on average, and by at most 4. The forces leave out the grid's response. Adding it, on a finer grid, moved 34 structures' free energies by 0.3 kJ/mol on average (0.4% of a typical barrier), and by at most 3.", "separate_reactants": {"about": "The zero of every level is the cluster alone at 1 mol/L, and the etchant together with its waters at 1 mol/L, each in the continuum. The cluster's form has OH(Sc) and OH(Sc)(Sc) in place of the named form's O(Sc)(Sc) and OH₂(Sc), since none was found that is clearly lower by ωB97M-V. Its metal has taken up no more water there, so the other levels include any that it then binds. The etchant's waters are arranged as in a further search, for forms with fewer hydrogen bonds, whose softer vibrations lower the free energy. ", "cluster": {"centre": "Sc6", "centre's_charge": 1.46, "centre's_neighbours": [{"atoms": "Sc6–O5", "group": "OH(Sc), which leaves", "length_ang": 2.069, "bond_order": 0.47, "charge": -0.84, "hydrogen_bonds_accepted": 0}, {"atoms": "Sc6–O7", "group": "OH", "length_ang": 1.958, "bond_order": 0.78, "charge": -0.93, "hydrogen_bonds_accepted": 0, "angle_from_the_leaving_atom": 110}, {"atoms": "Sc6–O8", "group": "OH", "length_ang": 1.951, "bond_order": 0.78, "charge": -0.93, "hydrogen_bonds_accepted": 0, "angle_from_the_leaving_atom": 111}, {"atoms": "Sc6–O9", "group": "OH", "length_ang": 2.017, "bond_order": 0.59, "charge": -0.88, "hydrogen_bonds_accepted": 1, "angle_from_the_leaving_atom": 100}], "highest_filled_eV": -10.714, "lowest_empty_eV": 0.479, "imaginary_modes_counted_as_real_per_cm": ["23i"]}, "etchant_with_its_waters": {"molecules": "HF₂⁻ + 3 H₂O", "highest_filled_eV": -11.33, "imaginary_modes_counted_as_real_per_cm": ["52i"]}}, "mechanism": "binding first: the metal takes a new group, beside its waters or in place of one, and the bond breaks afterwards", "lowest_path_found": [{"point": "the reactants' complex", "molecules": "Sc₂H₁₅O₁₀⁺ + 2 F⁻", "free_energy_at_25_C_kJ_per_mol": {"ωB97M-V": -70.9, "PBE0-D3(BJ)": -54.0, "r²SCAN-D4": -73.2, "LC-ωPBE-D3(BJ)": -59.8, "ωB97M-V in C-PCM": -98.5}, "energy_without_thermal_terms_by_ωB97M-V_kJ_per_mol": -174.2, "centre": "Sc6", "centre's_charge": 1.33, "centre's_neighbours": [{"atoms": "Sc6–O5", "group": "OH(Sc), which leaves", "length_ang": 2.172, "bond_order": 0.37, "charge": -0.86, "hydrogen_bonds_accepted": 0}, {"atoms": "Sc6–O7", "group": "OH₂", "length_ang": 2.178, "bond_order": 0.36, "charge": -0.74, "hydrogen_bonds_accepted": 0, "angle_from_the_leaving_atom": 86}, {"atoms": "Sc6–O9", "group": "OH", "length_ang": 1.992, "bond_order": 0.73, "charge": -0.94, "hydrogen_bonds_accepted": 0, "angle_from_the_leaving_atom": 90}, {"atoms": "Sc6–O12", "group": "OH₂", "length_ang": 2.281, "bond_order": 0.28, "charge": -0.77, "hydrogen_bonds_accepted": 0, "angle_from_the_leaving_atom": 85}, {"atoms": "Sc6–O13", "group": "OH", "length_ang": 2.002, "bond_order": 0.72, "charge": -0.94, "hydrogen_bonds_accepted": 0, "angle_from_the_leaving_atom": 173}, {"atoms": "Sc6–O14", "group": "OH₂", "length_ang": 2.241, "bond_order": 0.31, "charge": -0.74, "hydrogen_bonds_accepted": 0, "angle_from_the_leaving_atom": 88}]}, {"point": "saddle 1", "what": "Between the two ends of its descents, Sc6–F11 forms.", "unstable_mode_per_cm": "112i", "that_mode_mostly_changes": ["Sc6–F11"], "free_energy_at_25_C_kJ_per_mol": {"ωB97M-V": -43.6, "PBE0-D3(BJ)": -18.5, "r²SCAN-D4": -46.3, "LC-ωPBE-D3(BJ)": -28.1, "ωB97M-V in C-PCM": -72.7}, "energy_without_thermal_terms_by_ωB97M-V_kJ_per_mol": -156.8, "centre": "Sc6", "centre's_charge": 1.35, "centre's_neighbours": [{"atoms": "Sc6–O5", "group": "OH(Sc), which leaves", "length_ang": 2.115, "bond_order": 0.43, "charge": -0.85, "hydrogen_bonds_accepted": 0}, {"atoms": "Sc6–O7", "group": "OH₂", "length_ang": 2.267, "bond_order": 0.28, "charge": -0.74, "hydrogen_bonds_accepted": 0, "angle_from_the_leaving_atom": 85}, {"atoms": "Sc6–O8", "group": "OH₂", "length_ang": 2.186, "bond_order": 0.37, "charge": -0.76, "hydrogen_bonds_accepted": 0, "angle_from_the_leaving_atom": 83}, {"atoms": "Sc6–O9", "group": "OH", "length_ang": 1.962, "bond_order": 0.8, "charge": -0.91, "hydrogen_bonds_accepted": 0, "angle_from_the_leaving_atom": 103}, {"atoms": "Sc6–F11", "group": "F", "length_ang": 2.695, "bond_order": 0.12, "charge": -0.68, "hydrogen_bonds_accepted": 3, "angle_from_the_leaving_atom": 76}, {"atoms": "Sc6–O13", "group": "OH", "length_ang": 1.979, "bond_order": 0.75, "charge": -0.94, "hydrogen_bonds_accepted": 0, "angle_from_the_leaving_atom": 153}]}, {"point": "intermediate 1", "what": "an intermediate with the bond whole, and a new group other than water on the metal", "molecules": "Sc₂H₁₅O₁₀F + F⁻", "free_energy_at_25_C_kJ_per_mol": {"ωB97M-V": -108.9, "PBE0-D3(BJ)": -81.7, "r²SCAN-D4": -109.4, "LC-ωPBE-D3(BJ)": -93.2, "ωB97M-V in C-PCM": -140.8}, "energy_without_thermal_terms_by_ωB97M-V_kJ_per_mol": -223.3, "centre": "Sc6", "centre's_charge": 1.37, "centre's_neighbours": [{"atoms": "Sc6–O5", "group": "OH(Sc), which leaves", "length_ang": 2.12, "bond_order": 0.42, "charge": -0.88, "hydrogen_bonds_accepted": 0}, {"atoms": "Sc6–O8", "group": "OH₂", "length_ang": 2.186, "bond_order": 0.36, "charge": -0.74, "hydrogen_bonds_accepted": 0, "angle_from_the_leaving_atom": 83}, {"atoms": "Sc6–O9", "group": "OH", "length_ang": 1.996, "bond_order": 0.73, "charge": -0.94, "hydrogen_bonds_accepted": 0, "angle_from_the_leaving_atom": 94}, {"atoms": "Sc6–F11", "group": "F", "length_ang": 1.967, "bond_order": 0.6, "charge": -0.65, "hydrogen_bonds_accepted": 0, "angle_from_the_leaving_atom": 170}, {"atoms": "Sc6–O13", "group": "OH₂", "length_ang": 2.226, "bond_order": 0.32, "charge": -0.74, "hydrogen_bonds_accepted": 0, "angle_from_the_leaving_atom": 88}, {"atoms": "Sc6–O14", "group": "OH₂", "length_ang": 2.278, "bond_order": 0.28, "charge": -0.79, "hydrogen_bonds_accepted": 0, "angle_from_the_leaving_atom": 85}]}, {"point": "saddle 2", "what": "Between the two ends of its descents, Sc6–F10 forms.", "unstable_mode_per_cm": "115i", "that_mode_mostly_changes": ["Sc6–F10"], "free_energy_at_25_C_kJ_per_mol": {"ωB97M-V": -76.5, "PBE0-D3(BJ)": -52.9, "r²SCAN-D4": -80.7, "LC-ωPBE-D3(BJ)": -61.0, "ωB97M-V in C-PCM": -104.7}, "energy_without_thermal_terms_by_ωB97M-V_kJ_per_mol": -194.0, "centre": "Sc6", "centre's_charge": 1.42, "centre's_neighbours": [{"atoms": "Sc6–O5", "group": "OH(Sc), which leaves", "length_ang": 2.076, "bond_order": 0.47, "charge": -0.86, "hydrogen_bonds_accepted": 0}, {"atoms": "Sc6–O9", "group": "OH₂", "length_ang": 2.246, "bond_order": 0.29, "charge": -0.74, "hydrogen_bonds_accepted": 0, "angle_from_the_leaving_atom": 86}, {"atoms": "Sc6–F10", "group": "F", "length_ang": 2.759, "bond_order": 0.1, "charge": -0.68, "hydrogen_bonds_accepted": 3, "angle_from_the_leaving_atom": 76}, {"atoms": "Sc6–F11", "group": "F", "length_ang": 1.922, "bond_order": 0.68, "charge": -0.61, "hydrogen_bonds_accepted": 0, "angle_from_the_leaving_atom": 108}, {"atoms": "Sc6–O12", "group": "OH", "length_ang": 1.977, "bond_order": 0.73, "charge": -0.94, "hydrogen_bonds_accepted": 0, "angle_from_the_leaving_atom": 147}, {"atoms": "Sc6–O13", "group": "OH₂", "length_ang": 2.177, "bond_order": 0.37, "charge": -0.74, "hydrogen_bonds_accepted": 0, "angle_from_the_leaving_atom": 82}]}, {"point": "intermediate 2", "what": "an intermediate with the bond whole, and a new group other than water on the metal", "molecules": "Sc₂H₁₃O₉F₂⁻ + H₂O", "free_energy_at_25_C_kJ_per_mol": {"ωB97M-V": -141.9, "PBE0-D3(BJ)": -113.8, "r²SCAN-D4": -140.2, "LC-ωPBE-D3(BJ)": -125.6, "ωB97M-V in C-PCM": -182.0}, "energy_without_thermal_terms_by_ωB97M-V_kJ_per_mol": -246.8, "centre": "Sc6", "centre's_charge": 1.38, "centre's_neighbours": [{"atoms": "Sc6–O5", "group": "OH(Sc), which leaves", "length_ang": 2.123, "bond_order": 0.42, "charge": -0.88, "hydrogen_bonds_accepted": 0}, {"atoms": "Sc6–O9", "group": "OH₂", "length_ang": 2.245, "bond_order": 0.29, "charge": -0.77, "hydrogen_bonds_accepted": 0, "angle_from_the_leaving_atom": 86}, {"atoms": "Sc6–F10", "group": "F", "length_ang": 1.981, "bond_order": 0.57, "charge": -0.66, "hydrogen_bonds_accepted": 0, "angle_from_the_leaving_atom": 170}, {"atoms": "Sc6–F11", "group": "F", "length_ang": 1.969, "bond_order": 0.59, "charge": -0.65, "hydrogen_bonds_accepted": 0, "angle_from_the_leaving_atom": 93}, {"atoms": "Sc6–O12", "group": "OH", "length_ang": 2.05, "bond_order": 0.57, "charge": -0.9, "hydrogen_bonds_accepted": 1, "angle_from_the_leaving_atom": 87}, {"atoms": "Sc6–O13", "group": "OH₂", "length_ang": 2.287, "bond_order": 0.27, "charge": -0.74, "hydrogen_bonds_accepted": 0, "angle_from_the_leaving_atom": 84}]}, {"point": "saddle 3", "what": "Between the two ends of its descents, Sc6–O5 breaks.", "unstable_mode_per_cm": "89i", "that_mode_mostly_changes": ["O5–Sc6"], "free_energy_at_25_C_kJ_per_mol": {"ωB97M-V": -85.8, "PBE0-D3(BJ)": -64.0, "r²SCAN-D4": -89.5, "LC-ωPBE-D3(BJ)": -70.9, "ωB97M-V in C-PCM": -117.9}, "energy_without_thermal_terms_by_ωB97M-V_kJ_per_mol": -193.1, "centre": "Sc6", "centre's_charge": 1.42, "centre's_neighbours": [{"atoms": "Sc6–O5", "group": "OH(Sc), which leaves", "length_ang": 3.093, "bond_order": 0.07, "charge": -0.87, "hydrogen_bonds_accepted": 1}, {"atoms": "Sc6–O9", "group": "OH", "length_ang": 2.039, "bond_order": 0.59, "charge": -0.89, "hydrogen_bonds_accepted": 1, "angle_from_the_leaving_atom": 90}, {"atoms": "Sc6–F10", "group": "F", "length_ang": 1.977, "bond_order": 0.53, "charge": -0.65, "hydrogen_bonds_accepted": 1, "angle_from_the_leaving_atom": 62}, {"atoms": "Sc6–F11", "group": "F", "length_ang": 1.934, "bond_order": 0.65, "charge": -0.62, "hydrogen_bonds_accepted": 0, "angle_from_the_leaving_atom": 166}, {"atoms": "Sc6–O12", "group": "OH", "length_ang": 2.043, "bond_order": 0.54, "charge": -0.92, "hydrogen_bonds_accepted": 1, "angle_from_the_leaving_atom": 78}, {"atoms": "Sc6–O13", "group": "OH₂", "length_ang": 2.271, "bond_order": 0.28, "charge": -0.74, "hydrogen_bonds_accepted": 0, "angle_from_the_leaving_atom": 82}]}, {"point": "the products' complex", "molecules": "ScH₈O₆⁻ + ScH₇O₄F₂", "free_energy_at_25_C_kJ_per_mol": {"ωB97M-V": -113.0, "PBE0-D3(BJ)": -84.5, "r²SCAN-D4": -112.1, "LC-ωPBE-D3(BJ)": -96.6, "ωB97M-V in C-PCM": -148.7}, "energy_without_thermal_terms_by_ωB97M-V_kJ_per_mol": -205.7, "centre": "Sc6", "centre's_charge": 1.36, "centre's_neighbours": [{"atoms": "Sc6–O5", "group": "OH(Sc), which leaves", "length_ang": 4.224, "bond_order": 0, "charge": -0.89, "hydrogen_bonds_accepted": 1}, {"atoms": "Sc6–O8", "group": "OH", "length_ang": 2.013, "bond_order": 0.68, "charge": -0.97, "hydrogen_bonds_accepted": 0}, {"atoms": "Sc6–O9", "group": "OH₂", "length_ang": 2.227, "bond_order": 0.31, "charge": -0.76, "hydrogen_bonds_accepted": 0}, {"atoms": "Sc6–F10", "group": "F", "length_ang": 1.966, "bond_order": 0.59, "charge": -0.65, "hydrogen_bonds_accepted": 0}, {"atoms": "Sc6–F11", "group": "F", "length_ang": 1.971, "bond_order": 0.57, "charge": -0.66, "hydrogen_bonds_accepted": 0}, {"atoms": "Sc6–O12", "group": "OH₂", "length_ang": 2.22, "bond_order": 0.31, "charge": -0.77, "hydrogen_bonds_accepted": 0}, {"atoms": "Sc6–O13", "group": "OH₂", "length_ang": 2.244, "bond_order": 0.3, "charge": -0.76, "hydrogen_bonds_accepted": 0}]}], "barrier": {"at_25_C_kJ_per_mol": {"ωB97M-V": 56.1, "PBE0-D3(BJ)": 49.9, "r²SCAN-D4": 50.7, "LC-ωPBE-D3(BJ)": 54.7, "ωB97M-V in C-PCM": 64.1}, "range_over_the_methods_kJ_per_mol": 14.2, "that_range_as_percent_of_ωB97M-V's_barrier": 25, "by_ωB97M-V_it_runs": "from intermediate 2 to saddle 3", "its_parts_by_ωB97M-V_kJ_per_mol": {"energy_in_a_vacuum": 64.6, "the_continuum": -10.9, "zero_point_energy": -0.3, "thermal_enthalpy": -2.2, "minus_T_times_entropy": 4.9}, "the_same_rise_by_the_structures'_B3LYP-D4_kJ_per_mol": 52.1}, "rates": [{"celsius": 25, "barrier_by_ωB97M-V_kJ_per_mol": 56.1, "log10_of_the_rate_per_second_with_1_mol_per_L_of_etchant": {"ωB97M-V": 3.0, "PBE0-D3(BJ)": 4.1, "r²SCAN-D4": 3.9, "LC-ωPBE-D3(BJ)": 3.2, "ωB97M-V in C-PCM": 1.6}}, {"celsius": 80, "barrier_by_ωB97M-V_kJ_per_mol": 57.0, "log10_of_the_rate_per_second_with_1_mol_per_L_of_etchant": {"ωB97M-V": 4.4, "PBE0-D3(BJ)": 5.4, "r²SCAN-D4": 5.2, "LC-ωPBE-D3(BJ)": 4.6, "ωB97M-V in C-PCM": 3.3}}], "another_path": {"mechanism": "binding first: the metal takes a new group, beside its waters or in place of one, and the bond breaks afterwards", "points": ["the reactants' complex", "saddle 1", "intermediate 1", "saddle 2", "intermediate 2", {"point": "saddle 4", "what": "Between the two ends of its descents, H18 moves from O7 to O5 and H27 moves from O13 to O7.", "unstable_mode_per_cm": "1094i", "that_mode_mostly_changes": ["O7–H27", "O13–H27", "O7–H18", "O5–H18"], "free_energy_at_25_C_kJ_per_mol": {"ωB97M-V": -85.0, "PBE0-D3(BJ)": -76.2, "r²SCAN-D4": -103.7, "LC-ωPBE-D3(BJ)": -77.7, "ωB97M-V in C-PCM": -115.9}, "energy_without_thermal_terms_by_ωB97M-V_kJ_per_mol": -183.8, "centre": "Sc6", "centre's_charge": 1.44, "centre's_neighbours": [{"atoms": "Sc6–O5", "group": "OH₂(Sc), which leaves", "length_ang": 2.28, "bond_order": 0.26, "charge": -0.76, "hydrogen_bonds_accepted": 0}, {"atoms": "Sc6–O9", "group": "OH₂", "length_ang": 2.193, "bond_order": 0.33, "charge": -0.76, "hydrogen_bonds_accepted": 0, "angle_from_the_leaving_atom": 82}, {"atoms": "Sc6–F10", "group": "F", "length_ang": 1.967, "bond_order": 0.57, "charge": -0.62, "hydrogen_bonds_accepted": 1, "angle_from_the_leaving_atom": 88}, {"atoms": "Sc6–F11", "group": "F", "length_ang": 1.93, "bond_order": 0.67, "charge": -0.61, "hydrogen_bonds_accepted": 0, "angle_from_the_leaving_atom": 172}, {"atoms": "Sc6–O12", "group": "OH₂", "length_ang": 2.2, "bond_order": 0.33, "charge": -0.74, "hydrogen_bonds_accepted": 0, "angle_from_the_leaving_atom": 87}, {"atoms": "Sc6–O13", "group": "OH₂", "length_ang": 2.128, "bond_order": 0.43, "charge": -0.81, "hydrogen_bonds_accepted": 0, "angle_from_the_leaving_atom": 83}], "other_changing_bonds": [{"atoms": "O5–H18", "length_ang": 1.147, "bond_order": 0.47}, {"atoms": "O7–H18", "length_ang": 1.291, "bond_order": 0.36}, {"atoms": "O7–H27", "length_ang": 1.255, "bond_order": 0.39}, {"atoms": "O13–H27", "length_ang": 1.173, "bond_order": 0.46}]}, {"point": "intermediate 3", "what": "an intermediate with the bond whole, and a new group other than water on the metal", "molecules": "Sc₂H₁₁O₈F₂⁻ + 2 H₂O", "free_energy_at_25_C_kJ_per_mol": {"ωB97M-V": -97.0, "PBE0-D3(BJ)": -81.5, "r²SCAN-D4": -104.6, "LC-ωPBE-D3(BJ)": -84.1, "ωB97M-V in C-PCM": -127.5}, "energy_without_thermal_terms_by_ωB97M-V_kJ_per_mol": -209.1, "centre": "Sc6", "centre's_charge": 1.41, "centre's_neighbours": [{"atoms": "Sc6–O5", "group": "OH₂(Sc), which leaves", "length_ang": 2.346, "bond_order": 0.22, "charge": -0.71, "hydrogen_bonds_accepted": 0}, {"atoms": "Sc6–O9", "group": "OH₂", "length_ang": 2.208, "bond_order": 0.32, "charge": -0.77, "hydrogen_bonds_accepted": 0, "angle_from_the_leaving_atom": 81}, {"atoms": "Sc6–F10", "group": "F", "length_ang": 1.98, "bond_order": 0.55, "charge": -0.62, "hydrogen_bonds_accepted": 1, "angle_from_the_leaving_atom": 87}, {"atoms": "Sc6–F11", "group": "F", "length_ang": 1.934, "bond_order": 0.66, "charge": -0.62, "hydrogen_bonds_accepted": 0, "angle_from_the_leaving_atom": 170}, {"atoms": "Sc6–O12", "group": "OH₂", "length_ang": 2.251, "bond_order": 0.29, "charge": -0.75, "hydrogen_bonds_accepted": 0, "angle_from_the_leaving_atom": 83}, {"atoms": "Sc6–O13", "group": "OH", "length_ang": 2.029, "bond_order": 0.62, "charge": -0.91, "hydrogen_bonds_accepted": 1, "angle_from_the_leaving_atom": 87}]}, {"point": "saddle 5", "what": "Between the two ends of its descents, Sc6–O5 breaks and H19 moves from O9 to O14.", "unstable_mode_per_cm": "705i", "that_mode_mostly_changes": ["O14–H19", "O9–H19"], "free_energy_at_25_C_kJ_per_mol": {"ωB97M-V": -91.5, "PBE0-D3(BJ)": -67.2, "r²SCAN-D4": -95.7, "LC-ωPBE-D3(BJ)": -76.9, "ωB97M-V in C-PCM": -115.5}, "energy_without_thermal_terms_by_ωB97M-V_kJ_per_mol": -180.0, "centre": "Sc6", "centre's_charge": 1.39, "centre's_neighbours": [{"atoms": "Sc6–O5", "group": "OH₂(Sc), which leaves", "length_ang": 2.44, "bond_order": 0.17, "charge": -0.68, "hydrogen_bonds_accepted": 0}, {"atoms": "Sc6–O9", "group": "OH₂", "length_ang": 2.159, "bond_order": 0.38, "charge": -0.83, "hydrogen_bonds_accepted": 0, "angle_from_the_leaving_atom": 79}, {"atoms": "Sc6–F10", "group": "F", "length_ang": 2.001, "bond_order": 0.52, "charge": -0.63, "hydrogen_bonds_accepted": 1, "angle_from_the_leaving_atom": 87}, {"atoms": "Sc6–F11", "group": "F", "length_ang": 1.947, "bond_order": 0.63, "charge": -0.63, "hydrogen_bonds_accepted": 0, "angle_from_the_leaving_atom": 175}, {"atoms": "Sc6–O12", "group": "OH₂", "length_ang": 2.202, "bond_order": 0.33, "charge": -0.77, "hydrogen_bonds_accepted": 0, "angle_from_the_leaving_atom": 85}, {"atoms": "Sc6–O13", "group": "OH", "length_ang": 2.013, "bond_order": 0.67, "charge": -0.97, "hydrogen_bonds_accepted": 0, "angle_from_the_leaving_atom": 82}], "other_changing_bonds": [{"atoms": "O9–H19", "length_ang": 1.192, "bond_order": 0.44}, {"atoms": "O14–H19", "length_ang": 1.228, "bond_order": 0.4}], "other_imaginary_modes_counted_as_real_per_cm": ["57i"]}, "the products' complex"], "barrier_at_25_C_kJ_per_mol": {"ωB97M-V": 56.9, "PBE0-D3(BJ)": 46.6, "r²SCAN-D4": 44.5, "LC-ωPBE-D3(BJ)": 48.6, "ωB97M-V in C-PCM": 66.5}}, "net_reaction": {"about": "That bond's reaction with the neutral reagent, between separate molecules in the continuum with no explicit water, each at 1 mol/L but for water, which is pure. The form of [OH][Sc]([OH])(<-[OH2])[O][Sc]([OH])([OH])<-[OH2] that is used has OH(Sc) and OH(Sc)(Sc) in place of the named form's O(Sc)(Sc) and OH₂(Sc), since none was found that is clearly lower by ωB97M-V. Against eight measured equilibria, ωB97M-V's net reactions are 28 kJ/mol (109%) too favourable for the four in which HF replaces a borate's OH, and 6 (47%) off on average for the rest. Against the NBS tables (Wagman et al., J. Phys. Chem. Ref. Data 11, Suppl. 2, 1982), ωB97M-V in SMD hydrates a lone HF 14 kJ/mol (43%) too weakly, and a water 4 kJ/mol (16%) too strongly, which by itself makes the side with HF too high.", "smiles": "F + [OH][Sc]([OH])(<-[OH2])[O][Sc]([OH])([OH])<-[OH2] >> [OH][Sc]([OH])(<-[OH2])[F] + [OH][Sc]([OH])([OH])<-[OH2]", "free_energy_at_25_C_kJ_per_mol": {"ωB97M-V": -31.1, "PBE0-D3(BJ)": -24.0, "r²SCAN-D4": -28.5, "LC-ωPBE-D3(BJ)": -29.9, "CCSD(T)": -26.7, "ωB97M-V in C-PCM": -21.6}, "energy_without_thermal_terms_by_ωB97M-V_kJ_per_mol": -17.3}, "other_saddles_or_held_points": {"about": "These are the structures' own B3LYP-D4 energies, with no thermal terms, above the reactants' complex. None is on the paths above.", "list": [{"between": ["the products' complex", "an intermediate with the bond whole, and a new group other than water on the metal"], "is_a_saddle": true, "energy_kJ_per_mol": -3.1, "changing_bonds_ang": ["O–Sc 2.73"]}, {"between": ["the products' complex", "intermediate 1"], "is_a_saddle": true, "energy_kJ_per_mol": 0.5, "changing_bonds_ang": ["O–Sc 2.99"]}, {"between": ["intermediate 1", "an intermediate with the bond whole, and a new group other than water on the metal"], "is_a_saddle": true, "energy_kJ_per_mol": 3.3, "changing_bonds_ang": ["O–H 1.18", "O–H 1.03", "O–H 1.25", "O–H 1.54"]}, {"between": ["intermediate 1", "an intermediate with the bond whole, and a new group other than water on the metal"], "is_a_saddle": true, "energy_kJ_per_mol": 4.3, "changing_bonds_ang": ["O–H 1.16", "O–H 1.26"]}, {"between": ["the reactants' complex", "an intermediate with the bond whole, and a new group other than water on the metal"], "is_a_saddle": true, "energy_kJ_per_mol": 62.1, "changing_bonds_ang": ["Sc–F 2.77"]}]}, "starts_in_the_search": 9226, "series": ["M(OH)₂(H₂O)–OM(OH)₂(H₂O), in which what changes is the element M", "Sc(OH)₂(H₂O)–OSc(OH)₂(H₂O) with each etchant"], "structures_ang": {"the separate cluster": ["O -1.717 0.065 -2.332", "Sc -1.413 0.875 -0.599", "O -2.883 1.906 0.095", "O 0.380 2.009 -0.676", "O -0.789 -0.572 0.709", "Sc 1.168 -1.219 0.883", "O 1.619 -1.503 2.767", "O 1.475 -2.840 -0.157", "O 2.131 0.388 0.133", "H -2.370 0.312 -3.000", "H -3.720 2.187 -0.300", "H 0.440 2.872 -0.238", "H 1.185 1.424 -0.358", "H 1.774 -2.362 3.184", "H 1.221 -3.002 -1.076", "H -1.407 -0.846 1.405", "H 2.907 0.306 -0.440"], "the reactants' complex": ["O -1.534 1.871 -2.098", "Sc -0.396 0.026 -1.949", "O -1.952 -0.956 -1.169", "O -0.087 0.210 -3.899", "O 0.719 0.734 -0.391", "Sc 0.616 0.311 1.737", "O -1.252 1.430 1.716", "O 0.831 -1.790 -1.977", "O 1.915 1.783 2.077", "F -2.022 3.045 0.006", "F 1.209 -3.068 0.156", "O -0.661 -1.475 1.117", "O 0.316 -0.198 3.650", "O 2.275 -1.168 1.453", "H -1.305 2.511 -2.788", "H -2.834 -0.561 -1.119", "H 0.509 -0.377 -4.384", "H -1.690 1.635 2.554", "H -1.570 2.114 1.020", "H 0.993 -2.343 -1.139", "H 2.215 1.995 2.971", "H 0.728 -2.412 -2.713", "H 1.368 1.429 -0.578", "H -0.075 -2.208 0.800", "H -1.262 -1.291 0.340", "H -0.335 -0.858 3.923", "H -1.748 2.399 -1.237", "H 1.972 -1.972 0.925", "H 3.054 -0.817 0.995"], "saddle 1": ["O -2.116 -0.472 -2.903", "Sc -0.886 -1.035 -1.098", "O -1.782 -2.800 -1.141", "O 0.820 -1.344 -2.130", "O 0.236 -1.251 0.662", "Sc 1.510 0.237 1.460", "O 0.196 0.082 3.300", "O 2.293 0.277 -0.581", "O 2.952 -0.800 2.293", "F 1.461 2.267 -1.862", "F -0.917 1.406 1.482", "O -2.517 -0.278 0.330", "O 2.050 2.119 1.747", "O -0.693 1.195 -1.113", "H -2.299 -1.142 -3.581", "H -2.722 -2.949 -0.967", "H 0.901 -1.111 -3.066", "H -0.488 0.672 2.885", "H 0.514 0.535 4.096", "H 2.060 1.138 -1.069", "H 3.719 -0.379 2.706", "H 1.874 -0.414 -1.172", "H -0.243 -1.734 1.351", "H -2.038 0.363 0.929", "H -2.891 -0.962 0.906", "H -1.908 0.347 -3.379", "H 1.527 2.908 1.555", "H -0.764 1.494 -0.173", "H 0.151 1.632 -1.468"], "intermediate 1": ["O 1.626 1.881 -2.660", "Sc 0.859 0.693 -1.231", "O -0.985 0.435 -2.099", "O 1.479 -1.193 -1.818", "O 0.560 -0.182 0.689", "Sc -0.937 -1.580 1.236", "O -0.046 2.466 -0.151", "O -0.266 -2.586 -0.584", "O 0.210 -2.494 2.589", "F -2.036 1.964 1.383", "F -2.415 -2.864 1.423", "O 2.876 1.179 -0.188", "O -1.642 -0.114 2.756", "O -2.339 -0.283 -0.005", "H 2.490 2.309 -2.614", "H -1.032 -0.239 -2.791", "H 1.541 -1.380 -2.765", "H -0.284 3.231 -0.695", "H -0.831 2.297 0.460", "H 0.441 -2.079 -1.149", "H 1.078 -2.133 2.817", "H -0.928 -2.934 -1.199", "H 0.863 0.347 1.439", "H 3.649 1.360 -0.746", "H 3.179 0.551 0.487", "H -1.779 0.796 2.333", "H -1.060 0.010 3.521", "H -1.872 -0.056 -0.878", "H -2.398 0.598 0.441"], "saddle 2": ["O -1.948 -0.216 -0.580", "Sc -0.454 -1.156 0.867", "O -1.620 -1.291 2.481", "O 1.416 -1.542 1.659", "O -0.128 0.959 1.223", "Sc 1.331 2.159 0.362", "O -0.977 -2.995 0.097", "O -2.475 -2.503 -2.001", "O -0.360 3.427 -0.396", "F -0.199 1.342 -1.783", "F 1.835 3.512 1.630", "O 2.521 2.458 -1.189", "O 2.644 0.612 1.151", "O 0.809 -0.926 -1.079", "H -1.438 0.451 -1.110", "H -2.126 -2.093 2.671", "H 1.455 -1.757 2.602", "H -0.970 1.425 1.333", "H 1.760 -0.844 -0.912", "H -3.363 -2.867 -1.870", "H -0.122 4.275 -0.804", "H -1.935 -2.816 -1.207", "H -2.265 -0.900 -1.217", "H -0.544 2.789 -1.141", "H 2.322 2.086 -2.059", "H 2.201 -0.300 1.396", "H 3.464 0.418 0.672", "H 0.532 -0.066 -1.500", "H -1.367 -3.640 0.703"], "intermediate 2": ["O -3.113 0.469 -0.623", "Sc -0.870 0.938 -1.014", "O -0.858 -0.997 -2.180", "O 1.119 1.098 -1.522", "O -0.667 -0.454 0.590", "Sc 0.777 -1.951 1.015", "O 1.088 2.018 2.158", "O -0.849 2.401 0.423", "O 2.261 -0.614 -0.010", "F 2.348 -3.100 1.381", "F -0.417 -2.891 2.266", "O 0.231 -2.840 -0.751", "O 1.355 -0.576 2.748", "O -1.598 1.996 -2.568", "H -3.287 -0.369 -0.165", "H -0.406 -1.765 -1.676", "H 1.525 1.965 -1.385", "H 0.355 2.193 1.481", "H 2.956 -1.067 -0.507", "H -0.955 3.325 0.157", "H 1.853 0.087 -0.642", "H 1.904 2.313 1.728", "H -1.044 -0.093 1.404", "H -0.454 -0.969 -3.060", "H 0.870 -3.393 -1.220", "H 0.871 -0.724 3.575", "H 1.249 0.398 2.541", "H -2.537 2.127 -2.753", "H -3.706 0.475 -1.391"], "saddle 3": ["O 3.134 -1.505 0.044", "Sc 1.766 -0.036 0.244", "O 2.555 1.394 -0.923", "O 0.363 1.402 1.274", "O 0.339 -0.532 -1.100", "Sc -2.499 -0.789 0.101", "O -0.812 1.058 -2.797", "O 3.039 0.725 2.033", "O -1.707 -1.355 1.892", "F -1.729 -2.361 -0.820", "F -4.369 -1.140 0.448", "O -2.063 1.171 0.475", "O -3.084 0.002 -1.946", "O 0.862 -1.397 1.798", "H 3.855 -1.384 -0.588", "H 3.334 1.907 -0.670", "H -0.610 1.352 0.952", "H -0.515 0.823 -3.688", "H -0.160 -1.402 1.859", "H 2.893 1.636 2.333", "H -1.960 -0.851 2.679", "H 3.999 0.639 1.924", "H -0.112 -1.392 -1.130", "H 0.618 2.334 1.225", "H -2.243 1.817 -0.223", "H -3.436 -0.651 -2.571", "H -0.304 0.442 -2.167", "H 1.135 -2.325 1.736", "H -2.290 0.419 -2.395"], "the products' complex": ["O 3.590 -0.792 -0.391", "Sc 1.795 0.029 0.059", "O 2.892 0.601 2.027", "O 0.379 1.321 0.860", "O 0.910 -0.259 -1.769", "Sc -3.081 -0.625 -0.438", "O 2.720 2.009 -0.726", "O -4.329 -0.127 1.062", "O -1.681 -1.430 1.095", "F -3.873 -2.397 -0.754", "F -4.001 0.302 -1.913", "O -1.895 1.242 -0.247", "O -1.436 -1.250 -1.829", "O 0.856 -1.590 0.888", "H 4.396 -0.653 0.122", "H 3.608 0.014 2.318", "H 0.582 2.188 1.233", "H 1.068 0.369 -2.487", "H -0.658 -1.510 1.005", "H -4.280 0.751 1.464", "H -1.860 -1.173 2.011", "H 2.099 2.715 -0.968", "H 3.343 1.944 -1.467", "H -0.963 1.296 0.208", "H -1.855 1.810 -1.030", "H -0.488 -0.844 -1.818", "H -1.326 -2.198 -1.995", "H 1.152 -2.484 0.672", "H 2.335 0.741 2.808"], "saddle 4": ["O 2.823 0.482 -1.508", "Sc 1.876 0.751 0.228", "O 3.381 1.590 1.238", "O 0.556 2.308 0.362", "O 0.059 -0.253 -0.789", "Sc -1.946 -0.642 0.224", "O -0.809 0.733 -2.826", "O 1.041 -2.974 -0.272", "O -1.819 1.512 0.613", "F -1.672 -2.560 -0.118", "F -3.652 -0.699 1.125", "O -0.804 -0.922 2.083", "O -2.723 -0.220 -1.712", "O 1.666 -0.922 1.433", "H 3.742 0.767 -1.606", "H 3.328 1.876 2.160", "H 0.801 3.123 0.820", "H -0.228 0.228 -1.790", "H -0.858 1.907 0.547", "H 0.069 -3.011 -0.159", "H -2.198 1.831 1.446", "H 1.339 -2.322 0.411", "H 0.415 -1.135 -1.012", "H 0.211 -0.939 1.908", "H -0.948 -0.260 2.775", "H -3.515 0.335 -1.762", "H -1.878 0.267 -2.364", "H 2.301 -1.062 2.149", "H -0.555 0.211 -3.602"], "intermediate 3": ["O 2.935 0.525 -1.404", "Sc 1.991 0.762 0.334", "O 3.517 1.570 1.318", "O 0.638 2.276 0.475", "O 0.124 -0.271 -0.740", "Sc -1.997 -0.599 0.207", "O -0.758 0.763 -3.012", "O 1.017 -2.828 -0.318", "O -1.792 1.570 0.567", "F -1.669 -2.541 0.010", "F -3.658 -0.627 1.199", "O -0.807 -0.800 2.106", "O -2.742 -0.287 -1.654", "O 1.707 -0.918 1.500", "H 2.478 0.186 -2.185", "H 3.506 1.833 2.248", "H 0.864 3.116 0.896", "H -0.039 0.129 -1.644", "H -0.815 1.917 0.557", "H 0.064 -2.955 -0.120", "H -2.193 1.905 1.383", "H 1.354 -2.285 0.440", "H 0.474 -1.183 -0.896", "H 0.197 -0.868 1.945", "H -0.922 -0.078 2.742", "H -3.604 0.142 -1.750", "H -1.614 0.389 -2.634", "H 2.313 -1.083 2.236", "H -0.571 0.240 -3.806"], "saddle 5": ["O 2.533 -1.638 -0.179", "Sc 1.672 0.179 -0.397", "O 3.640 1.121 0.164", "O 0.893 2.132 -0.417", "O -0.442 -0.630 -0.712", "Sc -2.504 0.168 0.322", "O -0.876 -3.113 0.048", "O 1.976 0.159 -2.390", "O -1.288 -0.181 2.071", "F -3.106 -1.739 0.365", "F -4.045 0.907 1.256", "O -1.495 2.125 0.351", "O -3.007 0.457 -1.605", "O 1.070 0.191 1.682", "H 2.627 -2.081 0.675", "H 4.451 0.658 -0.100", "H -1.512 2.582 1.205", "H -0.671 -0.563 -1.655", "H -0.119 -0.016 1.910", "H 1.667 0.873 -2.963", "H -1.400 -1.045 2.492", "H -1.807 -2.809 0.189", "H -0.465 -1.614 -0.502", "H 0.962 2.624 -1.247", "H -0.496 2.158 0.024", "H -2.683 1.220 -2.101", "H -0.921 -3.773 -0.660", "H 1.574 -0.402 2.257", "H 3.771 2.050 -0.083"]}, "run_times": ["search by a learned potential (OrbMol-v2) plus a model of solvation (29 atoms): 685 s on 32 vCPUs (Intel Xeon).", "convergence of saddles, with the descents to their ends, by B3LYP-D4 in C-PCM water, in PySCF, 19 runs (29 atoms): 347 to 2,131 s each on 16 vCPUs (AMD EPYC, Intel Xeon).", "relaxation of the lowest candidates by B3LYP-D4 in C-PCM water, in PySCF, 12 runs (29 atoms): 69 to 967 s each on 16 vCPUs (AMD EPYC, Intel Xeon).", "search by a learned potential (OrbMol-v2) plus a model of solvation, 7 runs (12 to 29 atoms): 74 to 2,511 s each on 16 vCPUs (AMD EPYC, Intel Xeon).", "vibrations by B3LYP-D4 in C-PCM water, in PySCF, 15 runs (29 atoms): 731 to 1,707 s each on 32 vCPUs (AMD EPYC, Intel Xeon).", "def2-TZVPD single points in PySCF, in four functionals in SMD water, and in ωB97M-V also in C-PCM and a vacuum, 25 runs (29 atoms): 621 to 1,745 s each on 8 vCPUs (AMD EPYC, Intel Xeon).", "relaxation of the lowest candidates by B3LYP-D4 in C-PCM water, in PySCF, 2 runs (17 atoms): 308 to 338 s each on 8 vCPUs (AMD EPYC).", "vibrations by B3LYP-D4 in C-PCM water, in PySCF, 2 runs (17 atoms): 398 to 406 s each on 16 vCPUs (AMD EPYC).", "def2-TZVPD single points in PySCF, in four functionals in SMD water, and in ωB97M-V also in C-PCM and a vacuum, 7 runs (2 to 17 atoms): 11 to 538 s each on 4 vCPUs (AMD EPYC, Intel Xeon).", "relaxation of the lowest candidates by B3LYP-D4 in C-PCM water, in PySCF, 7 runs (2 to 12 atoms): 12 to 136 s each on 4 vCPUs (AMD EPYC, Intel Xeon).", "vibrations by B3LYP-D4 in C-PCM water, in PySCF, 6 runs (2 to 12 atoms): 7 to 189 s each on 4 vCPUs (AMD EPYC, Intel Xeon).", "search by a learned potential (OrbMol-v2) plus a model of solvation, 3 runs (2 to 10 atoms): 11 to 259 s each on 4 vCPUs (AMD EPYC)."]}